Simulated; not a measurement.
{"formula": "CsPbBr3", "space_group": "Pm-3m", "property": "refractive index and optical absorption", "method": {"name": "r²SCAN with spin–orbit coupling, by independent particles, with the shift that would give HSE06's gap without the coupling, and without excitons, local fields or phonons", "program": "dft", "known_error": "In our tests it missed 15 measured gaps of compounds of Tl, Pb or Bi by 0.4 eV on average, mostly too low, and eight refractive indices were 4% too high."}, "notes": ["Each transition is smeared by 0.1 eV, which limits how well an onset is placed.", "If this is a halide perovskite, its gap with the coupling is far too narrow: in our tests by 0.5 eV with germanium, and in static cubic cells by 1.1 to 2.1 with tin and 1.5 with lead.", "The remaining notes are on the crystal's structure and ground state.", "A real form can lie above another if it is made at high pressure or temperature. DFT can also misrank two forms, as r²SCAN puts rutile above anatase, and hcp Co above bcc.", "Without spin–orbit coupling, the gap in r²SCAN+rVV10 of a compound of Pb, Bi or Po can be far wider than the real one, as it is in PbTe and Bi₂Te₃.", "With spin–orbit coupling a gap in r²SCAN+rVV10 is usually too narrow, so it needn't be nearer the real one than the gap without."], "caution": "Some of these results are doubtful; see the notes after them.", "structure": {"cell": {"a": 5.882}, "sites": [["Cs", "1a", 0, 0, 0], ["Pb", "1b", 0.5, 0.5, 0.5], ["Br", "3c", 0, 0.5, 0.5]], "relaxed_in": "r²SCAN+rVV10", "starting_structure": "a calculated one from the Materials Project"}, "values": {"refractive_index_at_long_wavelengths": 2.21, "electronic_permittivity": 4.9, "refractive_index_at_589_nm": 2.4, "abbe_number": null, "onset_of_direct_absorption_at_1_per_μm_eV": 0.97, "onset_above_band_gap_eV": 0.12, "onset_of_direct_absorption_at_10_per_μm_eV": 2.43, "direct_absorption_at_589_nm_per_μm": 6.1, "efficiency_of_an_ideal_solar_cell_0.5_μm_thick_by_direct_absorption_percent": 23.7}, "ground_state": {"method": "r²SCAN+rVV10", "program": "dft", "energy_above_hull_meV_per_atom": 36, "magnetic_order": "none"}, "notes_on_the_results": {"notes": ["Every transition is moved up by 0.21 eV, which without the coupling would make the least direct gap 2.13 eV, as in HSE06. The coupling narrows r²SCAN's least direct gap by 1.28 eV, to 0.64 eV, which the shift makes 0.85 eV. It narrows r²SCAN's band gap by 1.28 eV, and the same change turns the 2.13 eV in HSE06 into 0.85 eV.", "Up to 8 eV, the mean ε₂, smoothed by 0.1 eV, has a peak of 4.9 at 4.1 eV.", "Light of 589 nm lies above the direct gap, so the index there is the real part of a complex one, which we haven't tested and which can change fast with the wavelength. The index rises by 0.1442 from 656 to 486 nm, for an Abbe number of 9.7, which doesn't count, since the crystal absorbs at or near those wavelengths.", "Sunlight (AM1.5G) offers 52.2 mA/cm² above the band gap of 0.85 eV, of which a film 500 nm thick on a mirror, with no reflection at its front, absorbs 45.6. With only the radiative loss of a perfect absorber with that gap, a film's efficiency would be 23.7%.", "Without the coupling, by the same functional and shift, absorption would reach 1 per μm at 2.16 eV, which is 0.03 eV above its band gap of 2.13 eV; the index at 589 nm would be 2.34; a film's efficiency would be 18.7%.", "The remaining notes are on the crystal's structure and ground state.", "The crystal lies 36 meV per atom above another structure of this formula, one from the Materials Project in space group Pnma."]}, "run_times": {"this_property": ["r²SCAN single point, 2 runs (5 atoms): 5 s (54 k-points) and 7 s (256 k-points) on 4 vCPUs (AMD EPYC).", "r²SCAN single point with band energies, 2 runs (5 atoms, 54 k-points): 5 s (bands at 2 k-points) and 6 s (bands at 19 k-points) on 4 vCPUs (AMD EPYC).", "HSE06 single point (5 atoms, 54 k-points): 7 s on 16 vCPUs (AMD EPYC).", "r²SCAN+SOC single point with band energies (5 atoms, 54 k-points, with a search for the band edges over many further k-points): 6 s on 16 vCPUs (AMD EPYC).", "r²SCAN+SOC single point with independent-particle optics (5 atoms, 128 k-points, 16,000-point k-mesh for the optics, 114 bands): 77 s on 16 vCPUs (AMD EPYC).", "r²SCAN single point with independent-particle optics (5 atoms, 128 k-points, 16,000-point k-mesh for the optics, 57 bands): 23 s on 16 vCPUs (AMD EPYC).", "r²SCAN single point with independent-particle optics (5 atoms, 5×5×5 k-mesh, 57 bands, k·p interpolation between the k-points): 17 s on 4 vCPUs (AMD EPYC).", "Together these used 33 vCPU-minutes."]}}